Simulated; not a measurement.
{"formula": "BaAgIn2", "space_group": "R-3m", "property": "optical response and colour of a metal", "method": {"name": "r²SCAN", "program": "dft", "known_error": "In our tests on 21 metals, its reflectance near 633 nm missed the measured one by 4 percentage points in the median, but by 19 to 28 in copper, TiN and AuAl₂, and in an earlier test by 38 in VN."}, "notes": ["The spectrum is that of independent particles, without local fields or spin–orbit coupling. The free electrons' damping isn't calculated, but taken as 0.1 eV. The transitions between bands are smeared by 0.1 eV, and their lifetimes, which would smooth peaks and dips, are left out.", "A reflectance is a flat surface's at normal incidence, and the colour is that of its mirror reflection in daylight. They and ε are means over polarisations. The film is free-standing and has that mean ε, and the sunlight is AM1.5G. The sphere is far smaller than the wavelength, and a value for a range is a mean over photon energy. The dip is the lowest clear local minimum from 390 to 750 nm, and its place is only rough.", "r²SCAN puts the filled d bands of Ag too high, so any transitions from them begin too low, in a true metal by some tenths of an eV.", "The lowest plasmon is taken as the first energy at which ε₁ rises through zero with an ε₂ under 2, or under 5 if that zero is sharp. The strongest peak of energy loss can lie far higher. Over 8 eV ε₁ often grazes zero, so the plasmon can be many eV wide, and another zero could have counted. Its energy hasn't been tested against measurement."], "values": {"unscreened_plasma_energy_of_free_electrons_eV": 4.16, "least_unscreened_plasma_energy_over_polarisations_eV": 2.23, "polarisation_of_plasmon_and_onset": "across c", "lowest_plasmon_eV": 9.63, "interband_onset_eV": null, "reflectance_percent": {"450 nm": 42, "550 nm": 40, "633 nm": 45, "650 nm": 46}, "permittivity_at_633_nm": {"ε1": -0.16, "ε2": 8.7}, "dip_in_reflectance": {"wavelength_nm": 520, "reflectance_percent": 37}, "interband_ε2": {"0.5 eV": 56, "0.75 eV": 34, "1 eV": 18, "1.25 eV": 13, "1.5 eV": 10, "2 eV": 8.5, "3 eV": 13, "5 eV": 3.9}, "plasmonic_quality_−ε1/ε2_at_633_nm": 0.02, "colour_CIELAB": {"L*": 70, "a*": 7, "b*": -2, "C*": 7}, "sunlight_absorbed_by_an_opaque_piece_percent": 47, "daylight_through_a_10_nm_film_percent": 45, "width_of_hyperbolic_range_eV": 0.0, "absorption_of_a_small_sphere_in_water_um2_per_um3": {"400 to 700 nm": 18, "700 to 1350 nm": 8.6}, "mean_interband_ε2_from_800_to_2500_nm": 24}, "structure": {"cell": {"a": 4.763, "c": 19.007}, "sites": [["Ba", "3a", 0, 0, 0], ["Ag", "3b", 0, 0, 0.5], ["In", "6c", 0, 0, 0.2089]], "relaxed_in": "r²SCAN", "starting_structure": "a calculated one from the Alexandria database"}, "ground_state": {"method": "r²SCAN", "program": "dft", "energy_above_hull_meV_per_atom": 87, "magnetic_order": "none"}, "notes_on_the_results": {"notes": ["The free electrons' plasma energy is 4.16 eV (4.8 across c and 2.2 along c). The plasmon is given for light polarised across c, where the crystal conducts best. That polarisation's ε₁ first rises through zero at 2.33 eV, but with an ε₂ of 8.7 that is too damped to count as a plasmon. The lowest zero that is sharp, or has little loss, is the plasmon at 9.63 eV.", "Up to 8 eV, the mean ε₂ of the transitions between bands has local peaks of 57 at 0.5 eV and 13 at 3.0 eV. For light polarised across c, the ε₂ of the transitions between bands is already over 1 at 0.3 eV, the lowest energy that is looked at, so no onset is given. A clear window, in which it stays under 1 just above the plasmon, is looked for only where the plasmon lies under 5 eV.", "At 633 nm, by axis, ε is −4.1 + 10i across c and 7.7 + 5.8i along c. Depending on the polarisation, it reflects 53% across c and 29% along c, a contrast of 24 points.", "Between 0.5 and 5 eV, a small sphere of it in water absorbs with its most prominent peak at 4.91 eV, where its cross-section for each volume is 128 μm² per μm³ and ε is −2.5 + 3.2i for the polarisation that absorbs most. The sphere's plasmon needs ε₁ near −3.5 and a small ε₂.", "From 1.20 eV to 2.33 eV, ε₁ is negative for one polarisation and positive for another, and that is the widest of several such stretches. But to count as hyperbolic it has to be larger in size than ε₂ in both, and no such range is 0.05 eV wide. Within that stretch it comes nearest at 1.53 eV, where ε is −9.6 + 13i across c and 4.0 + 5.4i along c.", "The remaining notes are on the crystal's structure and ground state.", "Another structure of this formula, one from Alexandria in space group P2_1/m, lies 40 meV per atom below the crystal."]}, "run_times": {"this_property": ["r²SCAN single point with independent-particle optics (4 atoms, 675 k-points, 68 bands, k·p interpolation between the k-points): 70 s on 4 vCPUs (Intel Xeon)."]}}